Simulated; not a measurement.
{"formula": "ScAuZn2", "space_group": "Fm-3m", "property": "Bader charges", "method": {"name": "r²SCAN, with Bader's analysis of the density", "program": "our DFT code", "known_error": "In our tests on over 100 crystals, our DFT code's and VASP's mean charges of an element differed by 0.01 e in the median, and by about 0.3 e at most, in perchlorates, where our DFT code's match a calculation with all the electrons."}, "notes": ["A Bader charge is not an oxidation state: in a salt it's usually smaller, and in an alloy it also counts how the atoms share the space.", "Our own script averages the atoms' charges, and gives any maximum of the density on a bond between two like atoms of a non-metal or metalloid to those atoms.", "Electrons between the atoms, as in an electride, count as an atom's unless the density has a maximum there.", "The values leave out spin–orbit coupling."], "structure": {"cell": {"a": 6.356}, "sites": [["Sc", "4a", 0, 0, 0], ["Au", "4b", 0.5, 0.5, 0.5], ["Zn", "8c", 0.25, 0.25, 0.25]], "relaxed_in": "r²SCAN", "starting_structure": "a calculated one from the Materials Project"}, "values": {"mean_charges_e": {"Sc": 1.49, "Au": -1.34, "Zn": -0.07}, "mean_basin_volumes_Å3": {"Sc": 11.0, "Au": 23.6, "Zn": 14.8}}, "ground_state": {"method": "r²SCAN", "program": "our DFT code", "energy_above_hull_meV_per_atom": 42, "magnetic_order": "none"}, "run_times": {"this_property": ["Our DFT code, r²SCAN single point with Bader charges (4 atoms, 15×15×15 k-mesh): 13 s on 4 vCPUs (Intel Xeon)."]}}